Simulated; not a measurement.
{"formula": "Ca3Al2P4", "space_group": "C2/c", "property": "point defect", "of": {"defect": "Al on P's site", "site": ["P", "8f", 0.1136, 0.3281, 0.4765]}, "method": {"name": "HSE06 supercell at one k-point, with the atoms held where r²SCAN left them after a search in PBEsol, and corrected for its size", "program": "VASP 6.6.1, with our DFT code for the band gap and the permittivities, and pydefect 0.10.1 for the correction", "known_error": "This sort of defect wasn't checked systematically, but donors' levels deeper than 0.1 eV were 0.3 eV from measured ones on average, and anion vacancies' 0.5 eV."}, "notes": ["The remaining notes are on the crystal's structure and ground state.", "The gap in r²SCAN is typically 20 to 30% too narrow, by our tests."], "caution": "Some of these results are doubtful; see the notes after them.", "values": {"host_band_gap_eV": 1.93, "stable_charges": [4, 3, 2, 1, 0, -1, -2], "further_charges_may_be_stable": true, "transition_levels": [{"charges": "+4/+3", "above_valence_band_eV": 0.22, "below_conduction_band_eV": 1.71}, {"charges": "+3/+2", "above_valence_band_eV": 0.45, "below_conduction_band_eV": 1.48}, {"charges": "+2/+1", "above_valence_band_eV": 0.5, "below_conduction_band_eV": 1.43}, {"charges": "+1/0", "above_valence_band_eV": 0.64, "below_conduction_band_eV": 1.29}, {"charges": "0/-1", "above_valence_band_eV": 0.98, "below_conduction_band_eV": 0.95}, {"charges": "-1/-2", "above_valence_band_eV": 1.52, "below_conduction_band_eV": 0.41}]}, "structure": {"cell": {"a": 12.631, "b": 9.821, "c": 6.46, "beta": 90.39}, "sites": [["Ca", "4e", 0, 0.0986, 0.25], ["Ca", "8f", 0.1206, 0.3708, 0.972], ["Al", "8f", 0.2037, 0.124, 0.5892], ["P", "8f", 0.1136, 0.3281, 0.4765], ["P", "8f", 0.1558, 0.0859, 0.9359]], "relaxed_in": "r²SCAN", "starting_structure": "a calculated one from the Materials Project"}, "ground_state": {"method": "r²SCAN", "program": "our DFT code", "energy_above_hull_meV_per_atom": 0, "magnetic_order": "none"}, "notes_on_the_results": {"notes": ["Charges from +4 to −2 were calculated, in a supercell of 54 atoms whose images lie 9.8 Å apart. There, at one mean-value k-point, away from Γ, VASP relaxed 28 defect structures with PBEsol, and then, with r²SCAN, the best at each charge that the defect held. A relaxation stops, often at its first step in the second functional, once it is predicted to gain under 4 meV more in the first or 8 meV in the second, and that gain is counted. One that runs out of steps may have up to 50 meV left. The size correction (after Kumagai and Oba) uses a static permittivity of 14 to 22 by axis. Of two sites it is on the one that is lowest at a charge of −2, by 0.83 eV in PBEsol. Its other charges were started only there, and on another site its levels may differ.", "VASP then ran HSE06 on seven of the defect's structures and on the perfect cell, with the atoms held. Those are the states that were stable in r²SCAN or might become so, and the hybrid hasn't tested any other charge. The valence-band top is the perfect cell's highest level, moved by r²SCAN's step from its k-point to the true top, and the gap of 1.9 eV is HSE06's by our DFT code.", "As the Fermi level rises through the gap, the defect's charge goes from +4 to +3, then +2, then +1, then 0, then −1, then −2. (+4/+3) lies 0.22 eV above the valence-band top and 1.71 eV below the conduction-band bottom. (+3/+2) lies 0.45 eV above the valence-band top and 1.48 eV below the conduction-band bottom. (+2/+1) lies 0.50 eV above the valence-band top and 1.43 eV below the conduction-band bottom. (+1/0) lies 0.64 eV above the valence-band top and 1.29 eV below the conduction-band bottom. (0/−1) lies 0.98 eV above the valence-band top and 0.95 eV below the conduction-band bottom. (−1/−2) lies 1.52 eV above the valence-band top and 0.41 eV below the conduction-band bottom.", "Counting from the valence-band top, the study from r²SCAN's energies, in the same gap, has (+4/+3) at 0.19 eV; (+3/+1) at 0.46 eV; (+1/0) at 0.58 eV; (0/−1) at 0.98 eV; (−1/−2) at 1.54 eV.", "At a charge of −2, it has 2 Al at 2.51 Å and 5 Ca at 2.90 to 3.17 Å, where P had 2 Al at 2.41 Å and 5 Ca at 2.96 to 3.29 Å. At a charge of −1, with one unpaired electron and 36% of the atoms' spin on one Al, it has 2 Al at 2.55 Å and 5 Ca at 2.97 to 3.30 Å, where P had 2 Al at 2.41 Å and 5 Ca at 2.96 to 3.29 Å. At a charge of 0, with two unpaired electrons and 33% of the atoms' spin on one Al, it has 2 Al at 2.61 Å and 5 Ca at 3.02 to 3.51 Å, where P had 2 Al at 2.41 Å and 5 Ca at 2.96 to 3.29 Å. At a charge of +1, with one unpaired electron and 37% of the atoms' spin on one Al, it has 2 Al at 2.52 to 2.80 Å, 1 P at 2.74 Å and 4 Ca at 3.05 to 3.26 Å, where P had 2 Al at 2.41 Å and 5 Ca at 2.96 to 3.29 Å (of which 1 Ca is now 4.38 Å away), and lies 0.8 Å off the site. At a charge of +2, it has 3 P at 2.45 to 2.67 Å and 2 Ca at 2.90 to 3.00 Å, where P had 2 Al at 2.41 Å and 5 Ca at 2.96 to 3.29 Å (of which 3 Ca are now 3.35 to 5.56 Å away and 2 Al are now 3.02 to 4.39 Å away), and lies 2.4 Å off the site.", "That near the valence-band top, and at so high a charge, (+4/+3) may not lie in the gap at all, given the error of the correction for the cell's size.", "No charge more positive than +4 was calculated, though it may reach one, so a level may be missing. Each charge's spin was chosen at a k-point that splits degenerate levels, and in PBEsol unless another came close there, so a higher one may be the true one. At a charge of +2 it has moved so far that it is really an interstitial beside a vacancy. Only the nearest neighbours are listed, so longer bonds may be left out.", "The charges +3, +2 and +1 are stable by 0.12 eV at most, which is within this method's error, so they may not all be stable."]}, "run_times": {"this_property": ["Our DFT code, r²SCAN single point (18 atoms, 24 k-points): 9 s on 4 vCPUs (Intel Xeon Platinum 8375C).", "Our DFT code, HSE06 single point with band energies (18 atoms, 36 k-points, bands at 1 k-point): 3.3 min on 16 vCPUs (AMD EPYC).", "Our DFT code, r²SCAN single point with band energies (18 atoms, 50 k-points, bands at 4 k-points): 17 s on 4 vCPUs (Intel Xeon 6975P-C).", "Our DFT code, r²SCAN DFPT Γ-point phonons, permittivity and Born charges with their ground state (18 atoms, 48 k-points, further k-points of its own for the field's response): 5.5 min on 4 vCPUs (Intel Xeon 6975P-C).", "pydefect, finite-size charge corrections, 34 runs: 2 to 3 s each on 4 vCPUs (AMD EPYC), summing to 97 s.", "Its runs, timed or not, include those on the perfect crystal, and the semilocal search for the defect's structures."]}}